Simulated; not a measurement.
{"formula": "Mg3ZnO4", "space_group": "P-43m", "property": "point defect", "of": {"defect": "Li on Zn's site"}, "method": {"name": "r²SCAN supercell at one k-point, searched from several starting structures in PBEsol, corrected for its size, and set against HSE06's band edges", "program": "VASP 6.6.1, with our DFT code for the band edges and the permittivity, and pydefect 0.10.1 for the correction", "known_error": "Twenty-four acceptors' levels were 0.26 eV from measured ones on average, and mostly too deep, and localised holes were up to 0.8 eV too deep; formation energies were 0.5 eV off for Schottky and Frenkel pairs, nearly all in halides, and a like calculation of neutral oxygen vacancies was 0.8 eV off."}, "notes": ["Charges from +1 to −1 were calculated, in a supercell of 72 atoms whose images lie 10.2 Å apart. There, at one mean-value k-point, away from Γ, VASP relaxed ten defect structures with PBEsol, and then, with r²SCAN, the best at each charge that the defect held. A relaxation stops, often at its first step in the second functional, once it is predicted to gain under 4 meV more in the first or 8 meV in the second, and that gain is counted. One that runs out of steps may have up to 50 meV left. The size correction (after Kumagai and Oba) uses a static permittivity of 6.3.", "The remaining notes are on the crystal's structure and ground state.", "The gap in r²SCAN is typically 20 to 30% too narrow, by our tests."], "caution": "Some of these results are doubtful; see the notes after them.", "values": {"host_band_gap_eV": 4.45, "stable_charges": [0, -1], "further_charges_may_be_stable": true, "transition_levels": [{"charges": "0/-1", "above_valence_band_eV": 1.8, "below_conduction_band_eV": 2.65, "kind": "hole localised at the defect"}], "formation_energy_with_fermi_level_at_valence_band_top_eV": {"+1": 2.52, "0": 1.56, "-1": 3.36}, "formation_energy_with_fermi_level_in_mid_gap_eV": 1.13, "growth_for_these_energies": {"favours_the_defect": "most", "chemical_potentials_from_elements_at_0_K_eV": {"Li": -2.47, "Zn": -2.17}, "in_equilibrium_with": ["the phases into which the crystal would decompose, in its place", "O₂ gas at 1000 K and 1 bar", "solid ZnO from the Materials Project", "solid Li₁₀Zn₄O₉ from the Materials Project"]}, "unpaired_electrons": {"0": 1, "-1": 0}, "capture_of_a_carrier": {"charge_before": 0, "captures": "electron", "zero_phonon_line_eV": 2.65, "relaxation_energy_eV": 1.09, "mean_phonon_energy_meV": 57, "huang_rhys_factor": 19.0, "classical_barrier_to_nonradiative_capture_eV": 0.56, "emission_peak_if_radiative_eV": 1.57, "emission_width_at_300_K_eV": 0.66}}, "structure": {"cell": {"a": 4.557}, "sites": [["Mg", "3c", 0, 0.5, 0.5], ["Zn", "1a", 0, 0, 0], ["O", "4e", 0.2518, 0.2518, 0.2518]], "relaxed_in": "r²SCAN", "starting_structure": "a calculated one from the Alexandria database"}, "ground_state": {"method": "r²SCAN", "program": "our DFT code", "energy_above_hull_meV_per_atom": 107, "magnetic_order": "none"}, "notes_on_the_results": {"notes": ["Aligned by the mean electrostatic potential, HSE06's valence-band top lies 0.87 eV below r²SCAN's, and its conduction-band bottom 0.23 eV above r²SCAN's, whose gap is 3.36 eV with the supercell's settings. Unless it is said below, a deep level stays put while those edges move, so its depth changes by that edge's shift.", "At the level (0/−1) the hole is localised on a single O (one with 1 Li and 3 Mg neighbours). Its energy is taken from the orbital that it empties, in the distorted cell with that orbital filled, since r²SCAN would spread it out, and moves with the valence-band top from r²SCAN to HSE06. It isn't known whether the defect can turn positive, since no starting structure put a second hole into the first one's distortion.", "At a charge of −1, it has 4 O at 2.00 to 2.04 Å, where Zn had 4 O at 1.99 Å. At a charge of 0 the defect has the localised hole. 82% of its orbital is on one O. The O's 3 bonds to Mg, of 1.93 Å, lengthen by 0.07 Å, and its bond to Li, of 2.00 Å, lengthens by 0.59 Å. The O moves 0.31 Å relative to those neighbours.", "These energies put the crystal 107 meV per atom above its competing phases of other formulas, so it is taken as level with them, which narrows the chemical potentials' range or fixes them.", "At a charge of 0 the defect can capture an electron from the conduction-band bottom, which frees 2.65 eV. The atoms then move, by 1.9 amu^½ Å in mass-weighted distance, and give 1.09 eV to phonons, so the emission peaks at 1.57 eV. Of that relaxation, 0.32 eV is the correction for the cell's size, mostly for the ions' polarisation beyond it. The motion and its forces are only those within the cell. By the forces that set off that motion, the phonons' mean energy is 57 meV, and so the Huang–Rhys factor is 19. That makes the band 0.59 eV wide at half its height in the cold, and 0.66 eV at 300 K. The two states' parabolas cross 0.56 eV up, which is the classical barrier to capture without light. Any error in HSE06's gap passes into these energies. Stiff modes rule the phonons' mean energy, so the Huang–Rhys factor is a lower bound. In our tests in GaN, this method's emission peaks were 0.15 to 0.9 eV too low.", "By this method a hole also traps itself in the perfect crystal, by 0.42 eV, so no more than the rest of its depth binds it to the defect.", "O₂ is taken as no richer than at 1000 K and 1 bar, and all else is at 0 K. With the Fermi level less than 1.09 eV below the conduction-band bottom its energy is below zero, so it would form until it had pushed the Fermi level back. No growth is in equilibrium with so unstable a crystal. Its own atoms' chemical potentials are on average 0.11 eV higher than those that are used, and one element's may be many times that, which would shift the formation energies, but not the levels.", "Only the nearest neighbours are listed, so longer bonds may be left out. HSE06 often makes so wide a gap too narrow, by a few tenths of an eV or, in the widest, by over 2 eV, so levels may lie further from one edge or both than is given, and one just inside the true gap may be missed. The edges' error also passes into the formation energies of charged states, and of those with a shallow or localised carrier.", "The remaining notes are on the crystal's structure and ground state.", "Another structure of this formula, one from the Materials Project in space group Pm-3m, lies 85 meV per atom below the crystal."]}, "run_times": {"this_property": ["Our DFT code, r²SCAN single point (8 atoms, 5×5×5 k-mesh): 5 s on 4 vCPUs (AMD EPYC).", "Our DFT code, HSE06 single point with band energies (8 atoms, 54 k-points, bands at 1 k-point): 9 s on 16 vCPUs (AMD EPYC).", "Our DFT code, r²SCAN single point with band energies (8 atoms, 256 k-points, bands at 4 k-points): 7 s on 4 vCPUs (AMD EPYC).", "Our DFT code, r²SCAN DFPT Γ-point phonons, permittivity and Born charges with their ground state (8 atoms, 5×5×5 k-mesh, further k-points of its own for the field's response): 24 s on 4 vCPUs (AMD EPYC).", "pydefect, finite-size charge corrections, 13 runs: 2 to 3 s each on 4 vCPUs (AMD EPYC), summing to 32 s.", "Its runs, timed or not, include those on the perfect crystal, and any on an element, but not those behind its hull of competing phases."]}}